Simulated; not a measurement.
{"formula": "HfZr3Rh4", "space_group": "P4/mmm", "property": "optical response and colour of a metal", "method": {"name": "r²SCAN", "program": "dft", "known_error": "In our tests on 21 metals, its reflectance near 633 nm missed the measured one by 4 percentage points in the median, but by 19 to 28 in copper, TiN and AuAl₂, and in an earlier test by 38 in VN."}, "notes": ["The spectrum is that of independent particles, without local fields or spin–orbit coupling. The free electrons' damping isn't calculated, but taken as 0.1 eV. The transitions between bands are smeared by 0.1 eV, and their lifetimes, which would smooth peaks and dips, are left out.", "A reflectance is a flat surface's at normal incidence, and the colour is that of its mirror reflection in daylight. They and ε are means over polarisations. The film is free-standing and has that mean ε, and the sunlight is AM1.5G. The sphere is far smaller than the wavelength, and a value for a range is a mean over photon energy. The dip is the lowest clear local minimum from 390 to 750 nm, and its place is only rough.", "The lowest plasmon is taken as the first energy at which ε₁ rises through zero with an ε₂ under 2, or under 5 if that zero is sharp. The strongest peak of energy loss can lie far higher. Over 8 eV ε₁ often grazes zero, so the plasmon can be many eV wide, and another zero could have counted. Its energy hasn't been tested against measurement."], "values": {"unscreened_plasma_energy_of_free_electrons_eV": 6.33, "least_unscreened_plasma_energy_over_polarisations_eV": 5.99, "polarisation_of_plasmon_and_onset": "none, as they are those of the mean ε", "lowest_plasmon_eV": 11.61, "interband_onset_eV": null, "reflectance_percent": {"450 nm": 34, "550 nm": 38, "633 nm": 50, "650 nm": 52}, "permittivity_at_633_nm": {"ε1": -3.1, "ε2": 9.9}, "dip_in_reflectance": {"wavelength_nm": 480, "reflectance_percent": 32}, "interband_ε2": {"0.5 eV": 41, "0.75 eV": 26, "1 eV": 20, "1.25 eV": 15, "1.5 eV": 12, "2 eV": 9.3, "3 eV": 10, "5 eV": 13}, "plasmonic_quality_−ε1/ε2_at_633_nm": 0.31, "colour_CIELAB": {"L*": 69, "a*": 9, "b*": 8, "C*": 12}, "sunlight_absorbed_by_an_opaque_piece_percent": 39, "daylight_through_a_10_nm_film_percent": 45, "width_of_hyperbolic_range_eV": 0.0, "absorption_of_a_small_sphere_in_water_um2_per_um3": {"400 to 700 nm": 19, "700 to 1350 nm": 6.2}, "mean_interband_ε2_from_800_to_2500_nm": 21}, "structure": {"cell": {"a": 3.242, "c": 13.353}, "sites": [["Hf", "1a", 0, 0, 0], ["Zr", "1b", 0, 0, 0.5], ["Zr", "2g", 0, 0, 0.2494], ["Rh", "2h", 0.5, 0.5, 0.1195], ["Rh", "2h", 0.5, 0.5, 0.3735]], "relaxed_in": "r²SCAN", "starting_structure": "a calculated one from the Alexandria database"}, "ground_state": {"method": "r²SCAN", "program": "dft", "energy_above_hull_meV_per_atom": 88, "magnetic_order": "none"}, "notes_on_the_results": {"notes": ["The free electrons' plasma energy is 6.33 eV (6.5 across c and 6.0 along c). The mean ε₁ first rises through zero at 2.22 eV, but with an ε₂ of 8.4 that is too damped to count as a plasmon. The lowest zero that is sharp, or has little loss, is the plasmon at 11.61 eV.", "Up to 8 eV, the mean ε₂ of the transitions between bands has a local peak of 22 at 4.1 eV. It is already over 1 at 0.3 eV, the lowest energy that is looked at, so no onset is given. A clear window, in which it stays under 1 just above the plasmon, is looked for only where the plasmon lies under 5 eV.", "At 633 nm, depending on the polarisation, it reflects 48% across c and 53% along c, a contrast of 4 points by the unrounded values.", "Between 0.5 and 5 eV, a small sphere of it in water absorbs with its most prominent peak at 2.16 eV, where its cross-section for each volume is 25 μm² per μm³ and ε is −1.6 + 7.7i for the polarisation that absorbs most. By 5 eV that cross-section has risen further, to 42. The sphere's plasmon needs ε₁ near −3.5 and a small ε₂.", "From 4.15 eV to 4.32 eV, ε₁ is negative for one polarisation and positive for another, and that is the widest of several such stretches. But to count as hyperbolic it has to be larger in size than ε₂ in both, and no such range is 0.05 eV wide. Within that stretch it comes nearest at 4.20 eV, where ε is −1.5 + 20i across c and 1.4 + 20i along c."]}, "run_times": {"this_property": ["r²SCAN single point with independent-particle optics (8 atoms, 400 k-points, 151 bands, k·p interpolation between the k-points): 2.4 min on 4 vCPUs (Intel Xeon)."]}}